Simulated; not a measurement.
{"formula": "LaFe2Al9", "space_group": "I4_1/amd", "property": "magnetic ground state among collinear orders", "method": {"name": "r²SCAN", "program": "dft", "known_error": "On metals of V to Ni other than oxides and halides in our tests, it told rightly whether a magnet has a net moment or is an antiferromagnet in 82 of 96, made strong magnets' net moments 14% too large on average, and gave moments to 13 of 22 that have no magnetic order. Its competing phases and elements may have used any of our builds. Put on one zero, their energies agreed within 0.13 meV per atom in nine of ten, but about one magnetic run in fifty ended in another state."}, "notes": ["The moments are spins alone, and a site's is that within a sphere whose radius is about 0.4 of its atom's shortest bond.", "A label such as Al1 counts that element's sites, in the structure's order.", "r²SCAN puts the magnetic metals Cr, Fe and Co too low in energy beside many of their compounds, so one that has been made can seem unstable, most of all where that element is among its competing phases.", "Plain r²SCAN's moments in the antiferromagnetic metals that we tested were about right where the measured ones are large, but 1 to 2 μB too high where those are about 2 μB or less. Plain r²SCAN also gives moments, small or large, to many metals that have no magnetic order."], "caution": "Some of these results are doubtful; see the notes after them.", "structure": {"origin_choice": 2, "cell": {"a": 10.631, "c": 6.886}, "sites": [["La", "4a", 0, 0.75, 0.125], ["Fe", "8d", 0, 0, 0.5], ["Al", "4b", 0, 0.25, 0.375], ["Al", "32i", 0.1234, 0.0509, 0.1957]], "relaxed_in": "r²SCAN", "starting_structure": "a calculated one from the Alexandria database"}, "values": {"magnetic_order": "antiferromagnetic", "kind_of_order_is_decided_in_this_method": true, "net_moment_μB_per_formula_unit": 0.0, "site_moments_μB": {"La": [0.04, -0.04, 0.0], "Fe": [1.47, -1.47], "Al1": [0.09, -0.09, 0.0]}, "list_of_orders": [{"order": "the ground state's order (spins opposed in half of the Fe–Fe pairs at 4.12 Å and none at 5.30 Å)", "energy_meV_per_magnetic_atom": -12.2}, {"order": "spins opposed in 1/4 of the Fe–Fe pairs at 4.12 Å and 1/4 at 5.30 Å", "energy_meV_per_magnetic_atom": -10.7}, {"order": "spins opposed in all of the Fe–Fe pairs at 4.12 Å and none at 5.30 Å", "energy_meV_per_magnetic_atom": -6.0}, {"order": "spins opposed in 3/4 of the Fe–Fe pairs at 4.12 Å and 1/4 at 5.30 Å", "energy_meV_per_magnetic_atom": -2.7}, {"order": "parallel spins (0.9 μB on Fe)", "energy_meV_per_magnetic_atom": 0}]}, "ground_state": {"method": "r²SCAN", "program": "dft", "energy_above_hull_meV_per_atom": 28}, "notes_on_the_results": {"notes": ["By their coarse meshes of k-points, the list's energies can be several meV off.", "Spins are opposed in half of the Fe–Fe pairs at 4.13 Å and in none at 5.32 Å. The spins form (001) layers 1.7 Å apart, two up and two down.", "This is the lowest state found from 17 collinear starts. The list's distances and energies, per Fe, are from rougher runs with fewer k-points, on the structure relaxed from parallel spins. With the two compared states relaxed and with the full k-points, this state lies 18.3 meV per Fe below parallel spins. The list leaves out further states, from +0.1 up.", "By our own fit to the orders' energies, the couplings compete. So a non-collinear order, which this search leaves out, may be lower.", "In its magnetic order, a distortion shifts atoms by up to 0.01 Å, which is averaged out in the structure that is given."]}}